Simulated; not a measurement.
{"formula": "FePaGe2O8", "space_group": "I-4m2", "property": "band gap", "method": {"name": "HSE06, without phonons or spin–orbit coupling, but for the values that name the coupling", "program": "dft", "known_error": "In our tests on 44 magnetic insulators of 3d metals, HSE06 missed the measured gap, mostly an edge of absorption, by 0.7 eV on average, and was usually too wide."}, "notes": ["Whether the gap is direct is judged in the zone of the magnetic cell, which is twice as large as the crystal's primitive cell and folds its bands.", "Excitations within a partly filled d shell can absorb light far below this gap.", "That is with the moments along c, and is only an estimate, since a magnet's band edges may be other states in the two methods.", "The remaining notes are on the crystal's structure and ground state.", "Few compounds of Pa have been made, so a missing competing phase is likelier than usual.", "r²SCAN+U can choose the wrong magnetic order, or give one to a crystal that really has none."], "structure": {"cell": {"a": 6.745, "c": 6.416}, "sites": [["Fe", "2a", 0, 0, 0], ["Pa", "2c", 0, 0.5, 0.25], ["Ge", "2b", 0, 0, 0.5], ["Ge", "2d", 0, 0.5, 0.75], ["O", "8i", 0.1856, 0, 0.6865], ["O", "8i", 0.305, 0, 0.0657]], "relaxed_in": "r²SCAN+U (U = 2.5 eV on Fe)", "starting_structure": "a calculated one from the Alexandria database"}, "values": {"band_gap_eV": 3.6, "gap_type": "indirect", "least_direct_gap_eV": 3.67, "band_gap_with_spin_orbit_eV": 3.37, "sizes_of_the_largest_moments_within_atomic_spheres_μB": {"Fe": 4.17}}, "ground_state": {"method": "r²SCAN+U", "program": "dft", "energy_above_hull_meV_per_atom": 127, "band_gap_eV": 2.48, "band_gap_with_spin_orbit_eV": 2.25, "magnetic_order": "antiferromagnetic"}, "notes_on_the_results": {"notes": ["The gap with spin–orbit coupling is HSE06's, less the 0.23 eV that the coupling takes from the gap in r²SCAN+U on this structure."]}, "run_times": {"this_property": ["HSE06 single point (24 atoms, 32 k-points, spin-polarised): 4.1 min on 16 vCPUs (AMD EPYC)."]}}